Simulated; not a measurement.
{"formula": "Cr3SnS8", "space_group": "R-3m", "property": "relaxed structure and formation energy", "method": {"name": "r²SCAN", "program": "dft", "known_error": "On magnetic metals in our tests, it missed measured formation enthalpies by 0.08 eV per atom and volumes by 2% on average. Its competing phases and elements may have used any of our builds. Put on one zero, their energies agreed within 0.13 meV per atom in nine of ten, but about one magnetic run in fifty ended in another state."}, "notes": ["A learned potential took the relaxation's first steps, and DFT finished it. No distortion of lower symmetry was looked for, except any that an order of spins or orbitals brings, so the crystal may be unstable against one.", "The values with spin–orbit coupling rest on a further run, with no atom moved and the spins started along c. All the others leave it out.", "The hull is built from a list of measured and predicted phases of these elements, in the same method. Most of those were relaxed by a learned potential and then loosely by DFT, which in a few left the potential's cell as it was.", "In our tests the cohesive energies of 22 transition metals missed by 0.4 eV per atom on average, and a compound carries its elements' errors in proportion.", "The states at the Fermi level are averaged over about 0.1 eV.", "A label such as S1 counts that element's sites, in the structure's order.", "Our list of phases has no other structure of this formula, so none was compared.", "The relaxed crystal is itself among the listed phases, one from the Materials Project.", "Without a U, r²SCAN can turn an insulating sulfide or selenide with moments into a metal, as r²SCAN did GaV₄S₈ in our tests, though most such metals had no gap in HSE06 either.", "r²SCAN can give a metal moments that are too large, or that the real one lacks, and can choose the wrong order."], "caution": "Some of these results are doubtful; see the notes after them.", "values": {"formation_energy_eV_per_atom": -0.637, "energy_above_hull_meV_per_atom": 138, "cohesive_energy_eV_per_atom": 3.75, "band_gap_eV": 0.0, "states_at_fermi_level_per_eV_per_atom": 0.56, "unenhanced_sommerfeld_coefficient_mJ_per_K2_per_mol_of_atoms": 1.32, "density_g_per_cm3": 3.69, "volume_Å3_per_atom": 19.91, "magnetic_order": "ferromagnetic", "kind_of_order_is_decided_in_this_method": false, "net_moment_μB_per_formula_unit": 6.27, "formation_energy_with_spin_orbit_eV_per_atom": -0.636, "band_gap_with_spin_orbit_eV": 0.0, "states_at_fermi_level_with_spin_orbit_per_eV_per_atom": 0.57, "dimensions_of_bonding": 3, "is_polar": false, "nearest_neighbours_Å": {"Cr–S": 2.37, "Sn–S": 2.55}, "neighbours": {"Cr": "6 S (2 at 2.37 and 4 at 2.38 Å) [CrS₆ octahedron]", "Sn": "6 S at 2.55 Å [SnS₆ octahedron, angles 82 to 98°]", "S1": "3 Cr at 2.37 Å", "S2": "2 Cr at 2.38 Å and 1 Sn at 2.55 Å"}, "shortest_distances_of_other_pairs_Å": {"Cr–Cr": 3.38, "Cr–Sn": 3.6}, "lowest_mixture_of_other_formulas": [{"formula": "Cr2S3", "space_group": "R-3", "share_of_atoms": 0.625, "formation_energy_eV_per_atom": -1.044, "structure_is_from": "the Materials Project"}, {"formula": "SnS2", "space_group": "P-3m1", "share_of_atoms": 0.25, "formation_energy_eV_per_atom": -0.492, "structure_is_from": "the Materials Project"}, {"formula": "S", "share_of_atoms": 0.125}], "energy_above_that_mixture_meV_per_atom": 138}, "structure": {"cell": {"a": 6.753, "c": 18.147}, "sites": [["Cr", "9d", 0.5, 0, 0.5], ["Sn", "3a", 0, 0, 0], ["S", "6c", 0, 0, 0.2407], ["S", "18h", 0.1675, 0.8325, 0.5754]], "relaxed_in": "r²SCAN", "before_relaxation": {"source": "a calculated one from the Materials Project", "space_group": "R-3m", "cell": {"a": 6.742, "c": 18.403}, "sites": [["Cr", "9d", 0.5, 0, 0.5], ["Sn", "3a", 0, 0, 0], ["S", "6c", 0, 0, 0.2393], ["S", "18h", 0.1657, 0.8343, 0.574]]}}, "notes_on_the_results": {"notes": ["Through its 6 S, Cr shares edges with 4 Cr and 2 Sn. Through its 6 S, Sn shares edges with 6 Cr.", "The formation energy is relative to antiferromagnetic bcc Cr, grey Sn and orthorhombic S₈.", "The magnetic order is undecided, since the lowest states are too close to rank with confidence."]}, "run_times": {"relaxation_and_ground_state": ["The learned potential PET-OMat, first guess at the structure, which DFT may not use (12 atoms): 21 s on 4 vCPUs (AMD EPYC).", "r²SCAN single point, 3 runs (12 atoms): from 10 s (50 k-points, spin-polarised) to 17 s (6×6×6 k-mesh, spin-polarised, light settings) on 4 vCPUs (AMD EPYC), summing to 37 s.", "r²SCAN single point, 11 runs (spin-polarised): from 7 s (12 atoms, 256 k-points, light settings) to 31 s (48 atoms, 64 k-points, light settings) on 16 vCPUs, summing to 3.0 min.", "r²SCAN relaxation, 3 runs (spin-polarised): from 12 s (12 atoms, 196 k-points, 6 steps) to 33 s (24 atoms, 100 k-points, 6 steps) on 16 vCPUs (AMD EPYC), summing to 59 s.", "r²SCAN single point with band energies, 4 runs (12 atoms, 8×8×8 k-mesh, spin-polarised): from 10 s (bands at 13 k-points) to 15 s (bands at 6 k-points) on 16 vCPUs (AMD EPYC), summing to 51 s.", "r²SCAN single point with density of states (12 atoms, 108 k-points, 864-point k-mesh for the density of states, spin-polarised): 17 s on 16 vCPUs (AMD EPYC).", "r²SCAN+SOC single point with density of states (12 atoms, 108 k-points, 864-point k-mesh for the density of states): 49 s on 16 vCPUs (AMD EPYC).", "Together these used 98 vCPU-minutes."]}}